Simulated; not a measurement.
{"material": "amorphous Ta₀.₉Ge₀.₁O₂.₄₅ on GaN", "family": "amorphous insulators on GaN and silicon carbide", "design": {"channel": "GaN", "host": "Ta", "guest": "Ge", "share": 0.1, "nitrogen": 0}, "what": "one periodic stack of amorphous Ta₀.₉Ge₀.₁O₂.₄₅ and GaN(0001), with two interfaces", "formula": "Ga120Ta28Ge3H18N120O85", "method": "Quenched from the melt with the learned potential PET-MAD, and partly relaxed in r²SCAN with the channel's inner planes held. The barriers use this stack's line-up, HSE06 edges for the channel, and dielectric-dependent PBE0 edges for the vibrating glass. The channel is two mirrored halves, whose backs are capped with hydrogen and face each other across a gap.", "check_against_measurements": {"summary": "Barriers for holes were compared with 18 photoemission values from three groups, mostly of simple oxides on GaN. A change of insulator within one group's values was 0.63 eV off, against 1.03 eV for predicting no change, but among the metal oxides alone it was hardly better than predicting no change. Barriers for electrons failed the same check (1.6 eV off, no better than no change), and oxynitrides, the interface's own dipole and the other properties are unchecked.", "properties": {"barrier for holes": {"bar": "missed, with an error in a change of 0.63 eV, where 0.5 was allowed and predicting no change gives 1.03", "least_change_taken_as_resolved": "0.65 eV"}}, "failed": {"barrier for electrons": "an error in a change of 1.63 eV, against a bar of 0.50 and 1.60 for predicting no change"}}, "known_limit": "Against 12 measured cases on GaN and SiC, ten of this method's conduction edges were within about 0.8 eV, as often high as low. MgO's was about 3 eV too low, and that of an oxide of Al and Ti 1.5 eV too high. So a change in the barrier for electrons between insulators was no better than predicting none.", "caveats": ["By our own rule, a cell is partly crystallised if its cations' strongest Bragg peak is over half a perfect crystal's. Glassy ones have 0.15 to 0.4 of it, and some lie between.", "The hybrid's gaps of these glasses can miss those of real films by about 2 eV either way. Silica's is 9.9 eV against a measured 8.9 (Afanas'ev and Stesmans, 2000), and MgO's barriers on GaN are 2.3 eV for holes and 0.1 for electrons, against a measured 1.2 and 2.8 (Supardan and colleagues, 2019)."], "against_photoemission": "This very pair wasn't compared. In the check's Ta₂O₅ on GaN, the insulator's conduction edge over the channel's valence edge is 0.78 eV above one group's measured value, and the barrier for holes is 0.44 eV above one group's measured value. This design may miss by another amount.", "quench_ps": 13.8, "partly_crystallised": false, "strongest_bragg_peak_of_the_cations": 0.247, "barriers_ev": {"electrons": 1.142, "holes": 1.473}, "r2scan_gap_at_one_k_point_ev": 2.138, "largest_force_left_ev_angstrom": 0.245, "structure_from_learned_potential": {"lattice_angstrom": [[9.567, 5.524, 0.0], [-9.567, 5.524, 0.0], [0.0, 0.0, 46.397]], "sites_fractional": [["Ga", 0.9994, 0.5032, 0.6001], ["Ga", 0.1648, 0.8349, 0.6053], ["Ga", 0.9959, 0.0004, 0.6019], ["Ga", 0.1666, 0.3366, 0.6042], ["Ga", 0.3352, 0.6691, 0.6063], ["Ga", 0.3312, 0.171, 0.605], ["Ga", 0.4976, 0.5028, 0.6064], ["Ga", 0.6644, 0.8357, 0.6025], ["Ga", 0.4999, 0.0061, 0.6054], ["Ga", 0.668, 0.3408, 0.6062], ["Ga", 0.8369, 0.673, 0.6044], ["Ga", 0.8303, 0.1638, 0.6056], ["N", 0.1717, 0.6719, 0.5905], ["N", 0.3318, 0.004, 0.592], ["N", 0.1644, 0.1693, 0.5906], ["N", 0.3337, 0.5041, 0.5908], ["N", 0.4956, 0.8366, 0.5911], ["N", 0.5001, 0.3373, 0.5918], ["N", 0.6654, 0.6665, 0.5916], ["N", 0.8288, 0.0017, 0.589], ["N", 0.6681, 0.1733, 0.5918], ["N", 0.832, 0.5039, 0.5902], ["N", 0.002, 0.8369, 0.5896], ["N", 0.9963, 0.3307, 0.591], ["Ga", 0.169, 0.6687, 0.5486], ["Ga", 0.333, 0.0005, 0.5495], ["Ga", 0.1668, 0.1672, 0.5487], ["Ga", 0.3339, 0.5011, 0.549], ["Ga", 0.4985, 0.8335, 0.549], ["Ga", 0.5004, 0.3341, 0.5495], ["Ga", 0.6663, 0.6659, 0.5491], ["Ga", 0.8326, 0.0006, 0.5479], ["Ga", 0.6673, 0.1679, 0.5495], ["Ga", 0.832, 0.5001, 0.5485], ["Ga", 0.0005, 0.8334, 0.5483], ["Ga", 0.9992, 0.3315, 0.5487], ["N", 0.0, 0.5, 0.535], ["N", 0.1667, 0.8333, 0.535], ["N", 0.0, 0.0, 0.535], ["N", 0.1667, 0.3333, 0.535], ["N", 0.3333, 0.6667, 0.535], ["N", 0.3333, 0.1667, 0.535], ["N", 0.5, 0.5, 0.535], ["N", 0.6667, 0.8333, 0.535], ["N", 0.5, 0.0, 0.535], ["N", 0.6667, 0.3333, 0.535], ["N", 0.8333, 0.6667, 0.535], ["N", 0.8333, 0.1667, 0.535], ["Ga", 0.0, 0.5, 0.4928], ["Ga", 0.1667, 0.8333, 0.4928], ["Ga", 0.0, 0.0, 0.4928], ["Ga", 0.1667, 0.3333, 0.4928], ["Ga", 0.3333, 0.6667, 0.4928], ["Ga", 0.3333, 0.1667, 0.4928], ["Ga", 0.5, 0.5, 0.4928], ["Ga", 0.6667, 0.8333, 0.4928], ["Ga", 0.5, 0.0, 0.4928], ["Ga", 0.6667, 0.3333, 0.4928], ["Ga", 0.8333, 0.6667, 0.4928], ["Ga", 0.8333, 0.1667, 0.4928], ["N", 0.1667, 0.6667, 0.479], ["N", 0.3333, 1.0, 0.479], ["N", 0.1667, 0.1667, 0.479], ["N", 0.3333, 0.5, 0.479], ["N", 0.5, 0.8333, 0.479], ["N", 0.5, 0.3333, 0.479], ["N", 0.6667, 0.6667, 0.479], ["N", 0.8333, 1.0, 0.479], ["N", 0.6667, 0.1667, 0.479], ["N", 0.8333, 0.5, 0.479], ["N", 0.0, 0.8333, 0.479], ["N", 1.0, 0.3333, 0.479], ["Ga", 0.1667, 0.6667, 0.4368], ["Ga", 0.3333, 1.0, 0.4368], ["Ga", 0.1667, 0.1667, 0.4368], ["Ga", 0.3333, 0.5, 0.4368], ["Ga", 0.5, 0.8333, 0.4368], ["Ga", 0.5, 0.3333, 0.4368], ["Ga", 0.6667, 0.6667, 0.4368], ["Ga", 0.8333, 1.0, 0.4368], ["Ga", 0.6667, 0.1667, 0.4368], ["Ga", 0.8333, 0.5, 0.4368], ["Ga", 0.0, 0.8333, 0.4368], ["Ga", 1.0, 0.3333, 0.4368], ["N", 0.0, 0.5, 0.423], ["N", 0.1667, 0.8333, 0.423], ["N", 0.0, 0.0, 0.423], ["N", 0.1667, 0.3333, 0.423], ["N", 0.3333, 0.6667, 0.423], ["N", 0.3333, 0.1667, 0.423], ["N", 0.5, 0.5, 0.423], ["N", 0.6667, 0.8333, 0.423], ["N", 0.5, 0.0, 0.423], ["N", 0.6667, 0.3333, 0.423], ["N", 0.8333, 0.6667, 0.423], ["N", 0.8333, 0.1667, 0.423], ["Ga", 0.0, 0.5, 0.3808], ["Ga", 0.1667, 0.8333, 0.3808], ["Ga", 0.0, 0.0, 0.3808], ["Ga", 0.1667, 0.3333, 0.3808], ["Ga", 0.3333, 0.6667, 0.3808], ["Ga", 0.3333, 0.1667, 0.3808], ["Ga", 0.5, 0.5, 0.3808], ["Ga", 0.6667, 0.8333, 0.3808], ["Ga", 0.5, 0.0, 0.3808], ["Ga", 0.6667, 0.3333, 0.3808], ["Ga", 0.8333, 0.6667, 0.3808], ["Ga", 0.8333, 0.1667, 0.3808], ["N", 0.1667, 0.6667, 0.367], ["N", 0.3333, 1.0, 0.367], ["N", 0.1667, 0.1667, 0.367], ["N", 0.3333, 0.5, 0.367], ["N", 0.5, 0.8333, 0.367], ["N", 0.5, 0.3333, 0.367], ["N", 0.6667, 0.6667, 0.367], ["N", 0.8333, 1.0, 0.367], ["N", 0.6667, 0.1667, 0.367], ["N", 0.8333, 0.5, 0.367], ["N", 0.0, 0.8333, 0.367], ["N", 1.0, 0.3333, 0.367], ["H", 0.3333, 1.0, 0.345], ["H", 0.1667, 0.1667, 0.345], ["H", 0.3333, 0.5, 0.345], ["H", 0.5, 0.8333, 0.345], ["H", 0.6667, 0.6667, 0.345], ["H", 0.6667, 0.1667, 0.345], ["H", 0.8333, 0.5, 0.345], ["H", 0.0, 0.8333, 0.345], ["H", 1.0, 0.3333, 0.345], ["Ga", 0.002, 0.5048, 0.9979], ["Ga", 0.1609, 0.8377, 0.9996], ["Ga", 0.9956, 0.0015, 0.002], ["Ga", 0.1606, 0.3324, 0.0019], ["Ga", 0.3305, 0.6755, 0.9997], ["Ga", 0.3304, 0.1708, 0.9997], ["Ga", 0.4957, 0.5026, 0.999], ["Ga", 0.6636, 0.8361, 0.0003], ["Ga", 0.4977, 0.0059, 0.0037], ["Ga", 0.6669, 0.3385, 0.0008], ["Ga", 0.8319, 0.6683, 0.0029], ["Ga", 0.8289, 0.1708, 0.9988], ["N", 0.162, 0.6707, 0.0135], ["N", 0.327, 0.0033, 0.0145], ["N", 0.1628, 0.1667, 0.015], ["N", 0.329, 0.506, 0.0133], ["N", 0.4986, 0.8374, 0.0146], ["N", 0.4992, 0.3377, 0.0137], ["N", 0.6625, 0.6682, 0.0135], ["N", 0.828, 0.0049, 0.0135], ["N", 0.6664, 0.1719, 0.0143], ["N", 0.8367, 0.5026, 0.0144], ["N", 0.9977, 0.8354, 0.0154], ["N", 0.9946, 0.3361, 0.0131], ["Ga", 0.1655, 0.6669, 0.0555], ["Ga", 0.3314, 0.0003, 0.0562], ["Ga", 0.1666, 0.1663, 0.0564], ["Ga", 0.3332, 0.5013, 0.0555], ["Ga", 0.4997, 0.8332, 0.0563], ["Ga", 0.5, 0.3339, 0.0556], ["Ga", 0.6656, 0.6665, 0.0558], ["Ga", 0.8324, 0.001, 0.0557], ["Ga", 0.6677, 0.168, 0.0562], ["Ga", 0.8347, 0.5, 0.056], ["Ga", 0.0006, 0.8336, 0.0566], ["Ga", 0.9988, 0.334, 0.0555], ["N", 0.0, 0.5, 0.0698], ["N", 0.1667, 0.8333, 0.0698], ["N", 0.0, 0.0, 0.0698], ["N", 0.1667, 0.3333, 0.0698], ["N", 0.3333, 0.6667, 0.0698], ["N", 0.3333, 0.1667, 0.0698], ["N", 0.5, 0.5, 0.0698], ["N", 0.6667, 0.8333, 0.0698], ["N", 0.5, 0.0, 0.0698], ["N", 0.6667, 0.3333, 0.0698], ["N", 0.8333, 0.6667, 0.0698], ["N", 0.8333, 0.1667, 0.0698], ["Ga", 0.0, 0.5, 0.112], ["Ga", 0.1667, 0.8333, 0.112], ["Ga", 0.0, 0.0, 0.112], ["Ga", 0.1667, 0.3333, 0.112], ["Ga", 0.3333, 0.6667, 0.112], ["Ga", 0.3333, 0.1667, 0.112], ["Ga", 0.5, 0.5, 0.112], ["Ga", 0.6667, 0.8333, 0.112], ["Ga", 0.5, 0.0, 0.112], ["Ga", 0.6667, 0.3333, 0.112], ["Ga", 0.8333, 0.6667, 0.112], ["Ga", 0.8333, 0.1667, 0.112], ["N", 0.1667, 0.6667, 0.1258], ["N", 0.3333, 1.0, 0.1258], ["N", 0.1667, 0.1667, 0.1258], ["N", 0.3333, 0.5, 0.1258], ["N", 0.5, 0.8333, 0.1258], ["N", 0.5, 0.3333, 0.1258], ["N", 0.6667, 0.6667, 0.1258], ["N", 0.8333, 1.0, 0.1258], ["N", 0.6667, 0.1667, 0.1258], ["N", 0.8333, 0.5, 0.1258], ["N", 0.0, 0.8333, 0.1258], ["N", 1.0, 0.3333, 0.1258], ["Ga", 0.1667, 0.6667, 0.1679], ["Ga", 0.3333, 1.0, 0.1679], ["Ga", 0.1667, 0.1667, 0.1679], ["Ga", 0.3333, 0.5, 0.1679], ["Ga", 0.5, 0.8333, 0.1679], ["Ga", 0.5, 0.3333, 0.1679], ["Ga", 0.6667, 0.6667, 0.1679], ["Ga", 0.8333, 1.0, 0.1679], ["Ga", 0.6667, 0.1667, 0.1679], ["Ga", 0.8333, 0.5, 0.1679], ["Ga", 0.0, 0.8333, 0.1679], ["Ga", 1.0, 0.3333, 0.1679], ["N", 0.0, 0.5, 0.1817], ["N", 0.1667, 0.8333, 0.1817], ["N", 0.0, 0.0, 0.1817], ["N", 0.1667, 0.3333, 0.1817], ["N", 0.3333, 0.6667, 0.1817], ["N", 0.3333, 0.1667, 0.1817], ["N", 0.5, 0.5, 0.1817], ["N", 0.6667, 0.8333, 0.1817], ["N", 0.5, 0.0, 0.1817], ["N", 0.6667, 0.3333, 0.1817], ["N", 0.8333, 0.6667, 0.1817], ["N", 0.8333, 0.1667, 0.1817], ["Ga", 0.0, 0.5, 0.2239], ["Ga", 0.1667, 0.8333, 0.2239], ["Ga", 0.0, 0.0, 0.2239], ["Ga", 0.1667, 0.3333, 0.2239], ["Ga", 0.3333, 0.6667, 0.2239], ["Ga", 0.3333, 0.1667, 0.2239], ["Ga", 0.5, 0.5, 0.2239], ["Ga", 0.6667, 0.8333, 0.2239], ["Ga", 0.5, 0.0, 0.2239], ["Ga", 0.6667, 0.3333, 0.2239], ["Ga", 0.8333, 0.6667, 0.2239], ["Ga", 0.8333, 0.1667, 0.2239], ["N", 0.1667, 0.6667, 0.2377], ["N", 0.3333, 1.0, 0.2377], ["N", 0.1667, 0.1667, 0.2377], ["N", 0.3333, 0.5, 0.2377], ["N", 0.5, 0.8333, 0.2377], ["N", 0.5, 0.3333, 0.2377], ["N", 0.6667, 0.6667, 0.2377], ["N", 0.8333, 1.0, 0.2377], ["N", 0.6667, 0.1667, 0.2377], ["N", 0.8333, 0.5, 0.2377], ["N", 0.0, 0.8333, 0.2377], ["N", 1.0, 0.3333, 0.2377], ["H", 0.3333, 1.0, 0.2597], ["H", 0.1667, 0.1667, 0.2597], ["H", 0.3333, 0.5, 0.2597], ["H", 0.5, 0.8333, 0.2597], ["H", 0.6667, 0.6667, 0.2597], ["H", 0.6667, 0.1667, 0.2597], ["H", 0.8333, 0.5, 0.2597], ["H", 0.0, 0.8333, 0.2597], ["H", 1.0, 0.3333, 0.2597], ["O", 0.6798, 0.3688, 0.6456], ["O", 0.4375, 0.9398, 0.8598], ["O", 0.8361, 0.2015, 0.7955], ["O", 0.5046, 0.0305, 0.6447], ["O", 0.6658, 0.511, 0.9133], ["O", 0.8515, 0.6661, 0.9635], ["O", 0.6592, 0.9645, 0.6869], ["Ta", 0.8154, 0.2018, 0.9193], ["O", 0.1802, 0.3649, 0.6439], ["Ta", 0.0946, 0.0085, 0.7153], ["O", 0.6487, 0.8391, 0.6416], ["O", 0.7938, 0.7911, 0.9162], ["Ta", 0.3054, 0.3461, 0.942], ["O", 0.1467, 0.8654, 0.7061], ["O", 0.3454, 0.0199, 0.9098], ["O", 0.6746, 0.2178, 0.6916], ["O", 0.8101, 0.0968, 0.851], ["Ta", 0.6325, 0.8402, 0.9218], ["O", 0.0778, 0.0955, 0.8624], ["Ta", 0.3767, 0.0498, 0.7736], ["O", 0.3736, 0.5869, 0.7878], ["O", 0.2561, 0.0669, 0.8019], ["O", 0.543, 0.8117, 0.7627], ["Ge", 0.0391, 0.2744, 0.7044], ["O", 0.6385, 0.1654, 0.9034], ["Ta", 0.6799, 0.1044, 0.8207], ["O", 0.3266, 0.2082, 0.9614], ["O", 0.1456, 0.3046, 0.963], ["O", 0.9499, 0.9859, 0.6396], ["O", 0.165, 0.8642, 0.9584], ["Ta", 0.2278, 0.7701, 0.857], ["O", 0.6363, 0.8248, 0.9609], ["O", 0.7019, 0.4102, 0.7303], ["O", 0.9816, 0.0041, 0.7483], ["O", 0.5772, 0.3893, 0.8082], ["O", 0.5134, 0.4813, 0.8619], ["O", 0.4831, 0.878, 0.9177], ["O", 0.8061, 0.1269, 0.646], ["O", 0.7758, 0.0184, 0.908], ["O", 0.0138, 0.8244, 0.7902], ["Ta", 0.5158, 0.7532, 0.6768], ["Ta", 0.633, 0.4261, 0.7649], ["O", 0.3183, 0.2054, 0.6436], ["O", 0.8118, 0.1816, 0.9583], ["O", 0.8255, 0.5308, 0.7825], ["O", 0.2561, 0.5004, 0.9253], ["O", 0.5465, 0.6831, 0.8969], ["Ge", 0.4859, 0.0767, 0.8836], ["O", 0.5506, 0.0973, 0.7942], ["O", 0.6604, 0.2319, 0.8448], ["O", 0.9651, 0.6794, 0.9173], ["O", 0.4792, 0.2391, 0.7616], ["O", 0.9586, 0.0951, 0.6979], ["Ta", 0.8239, 0.9441, 0.6694], ["Ta", 0.0954, 0.5, 0.9193], ["O", 0.8653, 0.4048, 0.9119], ["O", 0.218, 0.396, 0.6956], ["Ta", 0.1422, 0.5052, 0.665], ["Ta", 0.2223, 0.0892, 0.8848], ["O", 0.1916, 0.9213, 0.8634], ["Ta", 0.2525, 0.7721, 0.7218], ["O", 0.48, 0.0342, 0.9649], ["O", 0.505, 0.3731, 0.6904], ["O", 0.3235, 0.8517, 0.7937], ["O", 0.4332, 0.1959, 0.868], ["O", 0.1484, 0.8225, 0.6446], ["O", 0.279, 0.6283, 0.7388], ["Ta", 0.3489, 0.8967, 0.9427], ["O", 0.8699, 0.6933, 0.6429], ["O", 0.9549, 0.8747, 0.6872], ["O", 0.1163, 0.225, 0.7901], ["O", 0.4666, 0.6197, 0.7064], ["O", 0.7554, 0.5242, 0.8591], ["O", 0.4663, 0.4965, 0.646], ["O", 0.0617, 0.488, 0.7915], ["O", 0.167, 0.6527, 0.8904], ["O", 0.5602, 0.5407, 0.7566], ["O", 0.0878, 0.6862, 0.8291], ["Ta", 0.8935, 0.9885, 0.849], ["O", 0.958, 0.953, 0.9644], ["O", 0.4044, 0.8152, 0.6961], ["O", 0.4633, 0.4938, 0.9599], ["O", 0.7038, 0.3758, 0.9623], ["O", 0.2886, 0.2645, 0.9044], ["Ta", 0.3424, 0.3413, 0.6692], ["O", 0.9757, 0.3601, 0.684], ["Ta", 0.6709, 0.6247, 0.8814], ["Ta", 0.0172, 0.6517, 0.7884], ["O", 0.7866, 0.7995, 0.8597], ["O", 0.0078, 0.2991, 0.7405], ["O", 0.0291, 0.5207, 0.6391], ["O", 0.3239, 0.7396, 0.9629], ["O", 0.3365, 0.6978, 0.8386], ["Ta", 0.6865, 0.3935, 0.686], ["O", 0.342, 0.6563, 0.6488], ["O", 0.0923, 0.9869, 0.9128], ["O", 0.0098, 0.3026, 0.9088], ["O", 0.9229, 0.9839, 0.8108], ["O", 0.6051, 0.9054, 0.8186], ["Ta", 0.9636, 0.8365, 0.9361], ["O", 0.7006, 0.7698, 0.6865], ["O", 0.0244, 0.5168, 0.9565], ["O", 0.0985, 0.6978, 0.7526], ["O", 0.3753, 0.9435, 0.7414], ["O", 0.135, 0.6476, 0.6889], ["Ge", 0.6527, 0.0951, 0.6656], ["Ta", 0.0151, 0.3102, 0.78], ["Ta", 0.079, 0.0176, 0.7837], ["O", 0.861, 0.56, 0.6886], ["Ta", 0.8082, 0.5118, 0.935], ["O", 0.2253, 0.1688, 0.6984], ["Ta", 0.4512, 0.6356, 0.7486], ["Ta", 0.0032, 0.735, 0.6716], ["O", 0.2097, 0.0353, 0.7507], ["Ta", 0.4277, 0.7686, 0.803], ["Ta", 0.5915, 0.3691, 0.8463]]}, "structure_after_r2scan": {"lattice_angstrom": [[9.567, 5.524, 0.0], [-9.567, 5.524, 0.0], [0.0, 0.0, 46.397]], "sites_fractional": [["Ga", 0.9984, 0.4995, 0.6], ["Ga", 0.1652, 0.8317, 0.6048], ["Ga", 0.9924, 0.9967, 0.6032], ["Ga", 0.1661, 0.3312, 0.6039], ["Ga", 0.331, 0.6634, 0.6062], ["Ga", 0.3312, 0.1677, 0.6039], ["Ga", 0.4968, 0.5011, 0.6072], ["Ga", 0.6646, 0.8339, 0.6045], ["Ga", 0.5016, 0.0024, 0.6063], ["Ga", 0.6674, 0.3372, 0.6052], ["Ga", 0.8378, 0.6697, 0.6051], ["Ga", 0.8292, 0.1658, 0.6033], ["N", 0.1697, 0.6678, 0.5902], ["N", 0.3335, 0.001, 0.5922], ["N", 0.162, 0.1635, 0.5907], ["N", 0.3335, 0.4996, 0.5909], ["N", 0.4957, 0.8318, 0.5919], ["N", 0.4994, 0.3372, 0.5918], ["N", 0.666, 0.665, 0.5926], ["N", 0.8269, 0.9983, 0.5894], ["N", 0.6637, 0.1699, 0.5906], ["N", 0.8323, 0.5018, 0.59], ["N", 0.0014, 0.8348, 0.5901], ["N", 0.9993, 0.3306, 0.59], ["Ga", 0.1686, 0.6679, 0.5485], ["Ga", 0.3337, 0.0, 0.5495], ["Ga", 0.1658, 0.1661, 0.5487], ["Ga", 0.334, 0.5005, 0.5491], ["Ga", 0.499, 0.8332, 0.5495], ["Ga", 0.5004, 0.3348, 0.5494], ["Ga", 0.6663, 0.666, 0.5497], ["Ga", 0.8322, 0.9995, 0.5482], ["Ga", 0.6659, 0.1671, 0.5489], ["Ga", 0.8322, 0.5003, 0.5484], ["Ga", 0.0003, 0.8333, 0.5486], ["Ga", 1.0, 0.332, 0.5482], ["N", 0.0, 0.5, 0.535], ["N", 0.1667, 0.8333, 0.535], ["N", 0.0, 0.0, 0.535], ["N", 0.1667, 0.3333, 0.535], ["N", 0.3333, 0.6667, 0.535], ["N", 0.3333, 0.1667, 0.535], ["N", 0.5, 0.5, 0.535], ["N", 0.6667, 0.8333, 0.535], ["N", 0.5, 0.0, 0.535], ["N", 0.6667, 0.3333, 0.535], ["N", 0.8333, 0.6667, 0.535], ["N", 0.8333, 0.1667, 0.535], ["Ga", 0.0, 0.5, 0.4928], ["Ga", 0.1667, 0.8333, 0.4928], ["Ga", 0.0, 0.0, 0.4928], ["Ga", 0.1667, 0.3333, 0.4928], ["Ga", 0.3333, 0.6667, 0.4928], ["Ga", 0.3333, 0.1667, 0.4928], ["Ga", 0.5, 0.5, 0.4928], ["Ga", 0.6667, 0.8333, 0.4928], ["Ga", 0.5, 0.0, 0.4928], ["Ga", 0.6667, 0.3333, 0.4928], ["Ga", 0.8333, 0.6667, 0.4928], ["Ga", 0.8333, 0.1667, 0.4928], ["N", 0.1667, 0.6667, 0.479], ["N", 0.3333, 1.0, 0.479], ["N", 0.1667, 0.1667, 0.479], ["N", 0.3333, 0.5, 0.479], ["N", 0.5, 0.8333, 0.479], ["N", 0.5, 0.3333, 0.479], ["N", 0.6667, 0.6667, 0.479], ["N", 0.8333, 1.0, 0.479], ["N", 0.6667, 0.1667, 0.479], ["N", 0.8333, 0.5, 0.479], ["N", 0.0, 0.8333, 0.479], ["N", 1.0, 0.3333, 0.479], ["Ga", 0.1667, 0.6667, 0.4368], ["Ga", 0.3333, 1.0, 0.4368], ["Ga", 0.1667, 0.1667, 0.4368], ["Ga", 0.3333, 0.5, 0.4368], ["Ga", 0.5, 0.8333, 0.4368], ["Ga", 0.5, 0.3333, 0.4368], ["Ga", 0.6667, 0.6667, 0.4368], ["Ga", 0.8333, 1.0, 0.4368], ["Ga", 0.6667, 0.1667, 0.4368], ["Ga", 0.8333, 0.5, 0.4368], ["Ga", 0.0, 0.8333, 0.4368], ["Ga", 1.0, 0.3333, 0.4368], ["N", 0.0, 0.5, 0.423], ["N", 0.1667, 0.8333, 0.423], ["N", 0.0, 0.0, 0.423], ["N", 0.1667, 0.3333, 0.423], ["N", 0.3333, 0.6667, 0.423], ["N", 0.3333, 0.1667, 0.423], ["N", 0.5, 0.5, 0.423], ["N", 0.6667, 0.8333, 0.423], ["N", 0.5, 0.0, 0.423], ["N", 0.6667, 0.3333, 0.423], ["N", 0.8333, 0.6667, 0.423], ["N", 0.8333, 0.1667, 0.423], ["Ga", 0.0, 0.5, 0.3808], ["Ga", 0.1667, 0.8333, 0.3808], ["Ga", 0.0, 0.0, 0.3808], ["Ga", 0.1667, 0.3333, 0.3808], ["Ga", 0.3333, 0.6667, 0.3808], ["Ga", 0.3333, 0.1667, 0.3808], ["Ga", 0.5, 0.5, 0.3808], ["Ga", 0.6667, 0.8333, 0.3808], ["Ga", 0.5, 0.0, 0.3808], ["Ga", 0.6667, 0.3333, 0.3808], ["Ga", 0.8333, 0.6667, 0.3808], ["Ga", 0.8333, 0.1667, 0.3808], ["N", 0.1667, 0.6667, 0.367], ["N", 0.3333, 1.0, 0.367], ["N", 0.1667, 0.1667, 0.367], ["N", 0.3333, 0.5, 0.367], ["N", 0.5, 0.8333, 0.367], ["N", 0.5, 0.3333, 0.367], ["N", 0.6667, 0.6667, 0.367], ["N", 0.8333, 1.0, 0.367], ["N", 0.6667, 0.1667, 0.367], ["N", 0.8333, 0.5, 0.367], ["N", 0.0, 0.8333, 0.367], ["N", 1.0, 0.3333, 0.367], ["H", 0.3333, 1.0, 0.345], ["H", 0.1667, 0.1667, 0.345], ["H", 0.3333, 0.5, 0.345], ["H", 0.5, 0.8333, 0.345], ["H", 0.6667, 0.6667, 0.345], ["H", 0.6667, 0.1667, 0.345], ["H", 0.8333, 0.5, 0.345], ["H", 0.0, 0.8333, 0.345], ["H", 1.0, 0.3333, 0.345], ["Ga", 0.0047, 0.5017, 0.9989], ["Ga", 0.1659, 0.8353, 0.9994], ["Ga", 0.9985, 0.9978, 0.0009], ["Ga", 0.1656, 0.3336, 0.0003], ["Ga", 0.3324, 0.6683, 0.9989], ["Ga", 0.3307, 0.1682, 0.0002], ["Ga", 0.5011, 0.4987, 0.9986], ["Ga", 0.6652, 0.8308, 0.9996], ["Ga", 0.5001, 0.0016, 0.0037], ["Ga", 0.6718, 0.3365, 0.0007], ["Ga", 0.8379, 0.6655, 0.0024], ["Ga", 0.8322, 0.1664, 0.0001], ["N", 0.1676, 0.6692, 0.0134], ["N", 0.3309, 0.0021, 0.0142], ["N", 0.163, 0.167, 0.0143], ["N", 0.3352, 0.5027, 0.0128], ["N", 0.4995, 0.8318, 0.014], ["N", 0.5022, 0.3336, 0.0134], ["N", 0.6676, 0.6646, 0.013], ["N", 0.8304, 0.9988, 0.0133], ["N", 0.6681, 0.1678, 0.0143], ["N", 0.8395, 0.5001, 0.0151], ["N", 0.0028, 0.8341, 0.0151], ["N", 0.9993, 0.3332, 0.0133], ["Ga", 0.1664, 0.667, 0.0555], ["Ga", 0.3318, 0.0002, 0.0561], ["Ga", 0.166, 0.1667, 0.056], ["Ga", 0.3339, 0.5008, 0.0553], ["Ga", 0.4997, 0.8322, 0.056], ["Ga", 0.5004, 0.3336, 0.0556], ["Ga", 0.6664, 0.666, 0.0556], ["Ga", 0.8328, 0.9998, 0.0557], ["Ga", 0.6676, 0.1676, 0.0563], ["Ga", 0.8348, 0.4999, 0.0564], ["Ga", 0.001, 0.8336, 0.0565], ["Ga", 0.9999, 0.3337, 0.0557], ["N", 0.0, 0.5, 0.0698], ["N", 0.1667, 0.8333, 0.0698], ["N", 0.0, 0.0, 0.0698], ["N", 0.1667, 0.3333, 0.0698], ["N", 0.3333, 0.6667, 0.0698], ["N", 0.3333, 0.1667, 0.0698], ["N", 0.5, 0.5, 0.0698], ["N", 0.6667, 0.8333, 0.0698], ["N", 0.5, 0.0, 0.0698], ["N", 0.6667, 0.3333, 0.0698], ["N", 0.8333, 0.6667, 0.0698], ["N", 0.8333, 0.1667, 0.0698], ["Ga", 0.0, 0.5, 0.112], ["Ga", 0.1667, 0.8333, 0.112], ["Ga", 0.0, 0.0, 0.112], ["Ga", 0.1667, 0.3333, 0.112], ["Ga", 0.3333, 0.6667, 0.112], ["Ga", 0.3333, 0.1667, 0.112], ["Ga", 0.5, 0.5, 0.112], ["Ga", 0.6667, 0.8333, 0.112], ["Ga", 0.5, 0.0, 0.112], ["Ga", 0.6667, 0.3333, 0.112], ["Ga", 0.8333, 0.6667, 0.112], ["Ga", 0.8333, 0.1667, 0.112], ["N", 0.1667, 0.6667, 0.1258], ["N", 0.3333, 1.0, 0.1258], ["N", 0.1667, 0.1667, 0.1258], ["N", 0.3333, 0.5, 0.1258], ["N", 0.5, 0.8333, 0.1258], ["N", 0.5, 0.3333, 0.1258], ["N", 0.6667, 0.6667, 0.1258], ["N", 0.8333, 1.0, 0.1258], ["N", 0.6667, 0.1667, 0.1258], ["N", 0.8333, 0.5, 0.1258], ["N", 0.0, 0.8333, 0.1258], ["N", 1.0, 0.3333, 0.1258], ["Ga", 0.1667, 0.6667, 0.1679], ["Ga", 0.3333, 1.0, 0.1679], ["Ga", 0.1667, 0.1667, 0.1679], ["Ga", 0.3333, 0.5, 0.1679], ["Ga", 0.5, 0.8333, 0.1679], ["Ga", 0.5, 0.3333, 0.1679], ["Ga", 0.6667, 0.6667, 0.1679], ["Ga", 0.8333, 1.0, 0.1679], ["Ga", 0.6667, 0.1667, 0.1679], ["Ga", 0.8333, 0.5, 0.1679], ["Ga", 0.0, 0.8333, 0.1679], ["Ga", 1.0, 0.3333, 0.1679], ["N", 0.0, 0.5, 0.1817], ["N", 0.1667, 0.8333, 0.1817], ["N", 0.0, 0.0, 0.1817], ["N", 0.1667, 0.3333, 0.1817], ["N", 0.3333, 0.6667, 0.1817], ["N", 0.3333, 0.1667, 0.1817], ["N", 0.5, 0.5, 0.1817], ["N", 0.6667, 0.8333, 0.1817], ["N", 0.5, 0.0, 0.1817], ["N", 0.6667, 0.3333, 0.1817], ["N", 0.8333, 0.6667, 0.1817], ["N", 0.8333, 0.1667, 0.1817], ["Ga", 0.0, 0.5, 0.2239], ["Ga", 0.1667, 0.8333, 0.2239], ["Ga", 0.0, 0.0, 0.2239], ["Ga", 0.1667, 0.3333, 0.2239], ["Ga", 0.3333, 0.6667, 0.2239], ["Ga", 0.3333, 0.1667, 0.2239], ["Ga", 0.5, 0.5, 0.2239], ["Ga", 0.6667, 0.8333, 0.2239], ["Ga", 0.5, 0.0, 0.2239], ["Ga", 0.6667, 0.3333, 0.2239], ["Ga", 0.8333, 0.6667, 0.2239], ["Ga", 0.8333, 0.1667, 0.2239], ["N", 0.1667, 0.6667, 0.2377], ["N", 0.3333, 1.0, 0.2377], ["N", 0.1667, 0.1667, 0.2377], ["N", 0.3333, 0.5, 0.2377], ["N", 0.5, 0.8333, 0.2377], ["N", 0.5, 0.3333, 0.2377], ["N", 0.6667, 0.6667, 0.2377], ["N", 0.8333, 1.0, 0.2377], ["N", 0.6667, 0.1667, 0.2377], ["N", 0.8333, 0.5, 0.2377], ["N", 0.0, 0.8333, 0.2377], ["N", 1.0, 0.3333, 0.2377], ["H", 0.3333, 1.0, 0.2597], ["H", 0.1667, 0.1667, 0.2597], ["H", 0.3333, 0.5, 0.2597], ["H", 0.5, 0.8333, 0.2597], ["H", 0.6667, 0.6667, 0.2597], ["H", 0.6667, 0.1667, 0.2597], ["H", 0.8333, 0.5, 0.2597], ["H", 0.0, 0.8333, 0.2597], ["H", 1.0, 0.3333, 0.2597], ["O", 0.6805, 0.3636, 0.6443], ["O", 0.5535, 0.9766, 0.8602], ["O", 0.8334, 0.1628, 0.7974], ["O", 0.5172, 0.0118, 0.6456], ["O", 0.6985, 0.4953, 0.9145], ["O", 0.8778, 0.66, 0.964], ["O", 0.7203, 0.993, 0.6881], ["Ta", 0.8322, 0.1842, 0.9211], ["O", 0.1804, 0.3455, 0.644], ["Ta", 0.1164, 0.9886, 0.7145], ["O", 0.6474, 0.8192, 0.6445], ["O", 0.8083, 0.7786, 0.9174], ["Ta", 0.3265, 0.3427, 0.9393], ["O", 0.167, 0.8487, 0.7039], ["O", 0.3681, 0.9978, 0.9089], ["O", 0.6694, 0.2033, 0.6904], ["O", 0.8428, 0.0712, 0.8508], ["Ta", 0.6404, 0.8182, 0.9208], ["O", 0.1143, 0.063, 0.8576], ["Ta", 0.3913, 0.0134, 0.7733], ["O", 0.3876, 0.583, 0.7903], ["O", 0.2749, 0.0409, 0.8008], ["O", 0.5546, 0.7918, 0.7617], ["Ge", 0.0315, 0.2453, 0.7051], ["O", 0.6613, 0.1712, 0.9076], ["Ta", 0.6849, 0.0604, 0.8271], ["O", 0.3062, 0.1939, 0.9623], ["O", 0.1742, 0.3518, 0.9603], ["O", 0.941, 0.9716, 0.6409], ["O", 0.1775, 0.8496, 0.9581], ["Ta", 0.1966, 0.7034, 0.8581], ["O", 0.6384, 0.8041, 0.9604], ["O", 0.6968, 0.4003, 0.7284], ["O", 0.9979, 0.9672, 0.7471], ["O", 0.5901, 0.3827, 0.809], ["O", 0.5355, 0.4526, 0.866], ["O", 0.4861, 0.8501, 0.9156], ["O", 0.8179, 0.1524, 0.6421], ["O", 0.778, 0.0002, 0.9084], ["O", 0.0397, 0.7981, 0.7879], ["Ta", 0.507, 0.6773, 0.6741], ["Ta", 0.6485, 0.4042, 0.7656], ["O", 0.3283, 0.2054, 0.6425], ["O", 0.826, 0.164, 0.96], ["O", 0.8426, 0.5075, 0.7795], ["O", 0.2948, 0.4765, 0.9161], ["O", 0.5691, 0.6668, 0.8953], ["Ge", 0.5199, 0.0665, 0.8859], ["O", 0.5358, 0.0075, 0.7984], ["O", 0.6969, 0.2325, 0.8406], ["O", 0.9807, 0.6717, 0.916], ["O", 0.5261, 0.2037, 0.766], ["O", 0.9863, 0.073, 0.6977], ["Ta", 0.8253, 0.9127, 0.6729], ["Ta", 0.1241, 0.4619, 0.9249], ["O", 0.9022, 0.3909, 0.9134], ["O", 0.2103, 0.3661, 0.6967], ["Ta", 0.1315, 0.4776, 0.6638], ["Ta", 0.251, 0.0669, 0.8836], ["O", 0.2255, 0.8813, 0.8641], ["Ta", 0.2723, 0.7476, 0.7191], ["O", 0.4801, 0.9936, 0.9642], ["O", 0.5104, 0.3624, 0.6883], ["O", 0.3023, 0.8027, 0.789], ["O", 0.4577, 0.17, 0.867], ["O", 0.1518, 0.8091, 0.6438], ["O", 0.2927, 0.6047, 0.7382], ["Ta", 0.3504, 0.8619, 0.9413], ["O", 0.8724, 0.6833, 0.6438], ["O", 0.9612, 0.848, 0.6893], ["O", 0.1173, 0.1888, 0.7886], ["O", 0.4633, 0.5678, 0.708], ["O", 0.7807, 0.5136, 0.8582], ["O", 0.4711, 0.5081, 0.6492], ["O", 0.0697, 0.4545, 0.7884], ["O", 0.1626, 0.5977, 0.894], ["O", 0.5566, 0.5057, 0.7596], ["O", 0.0694, 0.63, 0.8287], ["Ta", 0.9222, 0.9593, 0.8471], ["O", 0.979, 0.9534, 0.9629], ["O", 0.4242, 0.7723, 0.6937], ["O", 0.4835, 0.4773, 0.9586], ["O", 0.7222, 0.3669, 0.9629], ["O", 0.3099, 0.2343, 0.9043], ["Ta", 0.3383, 0.3185, 0.6719], ["O", 0.9701, 0.3337, 0.6848], ["Ta", 0.6969, 0.6028, 0.8827], ["Ta", 0.0385, 0.6241, 0.7844], ["O", 0.8186, 0.7784, 0.8611], ["O", 0.9869, 0.2515, 0.7409], ["O", 0.0177, 0.5015, 0.6394], ["O", 0.3143, 0.6923, 0.9591], ["O", 0.3508, 0.7153, 0.8399], ["Ta", 0.6912, 0.3796, 0.6846], ["O", 0.3216, 0.6284, 0.6469], ["O", 0.1113, 0.9612, 0.91], ["O", 0.0296, 0.2698, 0.9122], ["O", 0.9347, 0.9415, 0.8089], ["O", 0.6284, 0.8623, 0.8204], ["Ta", 0.9795, 0.8267, 0.9359], ["O", 0.6946, 0.7359, 0.6886], ["O", 0.0271, 0.5037, 0.9584], ["O", 0.1057, 0.6647, 0.7475], ["O", 0.3911, 0.9188, 0.7386], ["O", 0.1428, 0.6268, 0.6879], ["Ge", 0.6728, 0.088, 0.6648], ["Ta", 0.0071, 0.2685, 0.7805], ["Ta", 0.0973, 0.9912, 0.7826], ["O", 0.8722, 0.5392, 0.6877], ["Ta", 0.8461, 0.5007, 0.9364], ["O", 0.2506, 0.1533, 0.6976], ["Ta", 0.4602, 0.6105, 0.7504], ["Ta", 0.0107, 0.7151, 0.6713], ["O", 0.2364, 0.0229, 0.7496], ["Ta", 0.4484, 0.7695, 0.8019], ["Ta", 0.6181, 0.3535, 0.8457]]}, "definitions": "The barrier for holes is the channel's valence edge less the insulator's, and that for electrons is the insulator's conduction edge less the channel's. By our own rule, the glass's valence edge passes over one filled level for every 20 anions, which in oxides usually puts it 0.2 to 0.7 eV under the highest, and with nitrogen can put it further. Its conduction edge passes over up to as many empty levels that are spread over fewer than ten atoms.", "run_times": ["r²SCAN and HSE06 on the channel's crystal (4 atoms): 11 s on 16 vCPUs (Intel Xeon).", "melt, quench and vibrations of the glass with PET-MAD, 6 runs (100 atoms): 2,168 to 2,248 s each on 4 vCPUs (AMD EPYC).", "r²SCAN relaxation of the glass in the DFT code, 6 runs (100 atoms): 132 to 803 s each on 16 vCPUs (AMD EPYC, Intel Xeon).", "levels of the glass in the DFT code, once with HSE06 and twice with dielectric-dependent PBE0, 6 runs (100 atoms): 270 to 568 s each on 16 vCPUs (AMD EPYC, Intel Xeon).", "melt and quench of the insulator on the channel with PET-MAD, 10 runs (284 atoms): 1,130 to 1,879 s each on 16 vCPUs (AMD EPYC).", "r²SCAN relaxation of the stack in the DFT code, 10 runs (374 atoms): 393 to 1,088 s each on 16 vCPUs (AMD EPYC, Intel Xeon)."]}